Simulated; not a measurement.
{"formula": "Hf2RhPd", "space_group": "C2/m", "property": "electric field gradients and quadrupole couplings", "method": {"name": "r²SCAN", "program": "our DFT code", "known_error": "In our tests on 74 crystals, 83 quadrupole couplings of various elements lay typically 10% from the measured ones, and within 25% four times in five, though small ones can be far off."}, "notes": ["The gradients are for atoms at rest. Vzz is the tensor's principal value of largest size. A coupling is the size of eQVzz/h, for the isotope's tabulated quadrupole moment Q (Stone, IAEA, INDC(NDS)-0833, 2021). A site's number counts its element's sites in the structure's order.", "Spin–orbit coupling is left out, which can move the gradients at and beside Hf. In our tests it moved some heavy elements' by next to nothing, and Bi's in Bi₂Se₃ by over half.", "The gradient at Pd is what is left of large parts that cancel. In our repeats of gradients over 0.3 × 10²¹ V/m² that passed our other checks, our DFT code's and VASP's sizes differed by over a quarter at 3 of 36 sites of Pd and 12 of 55 of Pt."], "caution": "Some of these results are doubtful; see the notes after them.", "structure": {"cell": {"a": 13.377, "b": 3.252, "c": 8.776, "beta": 130.76}, "sites": [["Hf", "4i", 0.1379, 0, 0.2564], ["Hf", "4i", 0.1457, 0, 0.7763], ["Rh", "4i", 0.4081, 0, 0.0339], ["Pd", "4i", 0.4098, 0, 0.5347]], "relaxed_in": "r²SCAN", "starting_structure": "a calculated one from the Open Quantum Materials Database"}, "values": {"sites": {"Hf1": {"Vzz_1e21_V_per_m2": 5.01, "asymmetry": 0.39, "Vzz_axis": "along b", "isotope": "177Hf", "quadrupole_coupling_size_MHz": 409, "highest_NQR_line_MHz": 86.2}, "Hf2": {"Vzz_1e21_V_per_m2": 5.81, "asymmetry": 0.56, "Vzz_axis": "along b", "isotope": "177Hf", "quadrupole_coupling_size_MHz": 473, "highest_NQR_line_MHz": 98.1}, "Rh": {"Vzz_1e21_V_per_m2": 6.67, "asymmetry": 0.16}, "Pd": {"Vzz_1e21_V_per_m2": 7.01, "asymmetry": 0.52, "isotope": "105Pd", "quadrupole_coupling_size_MHz": 112, "highest_NQR_line_MHz": 32.0}}}, "ground_state": {"method": "r²SCAN", "program": "our DFT code", "energy_above_hull_meV_per_atom": 1, "magnetic_order": "none"}, "notes_on_the_results": {"notes": ["At Rh and Pd, a coarser mesh of k-points may change the gradient by up to a quarter, or by 0.04 × 10²¹ V/m² where it is small."]}, "run_times": {"this_property": ["Our DFT code, r²SCAN single point with electric field gradients, 2 runs (8 atoms): 27 s (1,280 k-points) and 65 s (3,000 k-points) on 16 vCPUs (AMD EPYC)."]}}